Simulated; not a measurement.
{"formula": "SbSI", "space_group": "Pnma", "property": "the band gap in LAK, TASK, mTASK or HLE17, semilocal stand-ins for a hybrid", "method": {"name": "a meta-GGA made for gaps, starting from the crystal as relaxed in r²SCAN+rVV10", "program": "VASP 6.6.1", "settings": {"functional": "LAK"}, "run_in": "LAK", "in_general": "Each meta-GGA is self-consistent on the ground state's structure and magnetic order, without spin–orbit coupling. In our tests against measured gaps, mean errors for s–p semiconductors and wide-gap insulators were: TASK +0.1 and −0.5 eV, mTASK +0.4 and +0.5, LAK −0.2 and −2.4, HLE17 −0.3 and −1.7, and r²SCAN −0.6 and −2.5. All were low for oxides with empty d shells, and TASK averaged −0.7 in oxides and fluorides. VASP gives the levels, and our own scripts find the band edges. Any check in GPAW calls Libxc through a wrapper of our own for LAK and HLE17, and makes some of its PAW files afresh."}, "values": {"band_gap_in_LAK_in_eV": 2.07, "excess_of_the_least_direct_gap_over_the_band_gap_in_LAK_in_eV": 0.11}, "structure": {"cell": {"a": 8.633, "b": 4.087, "c": 10.227}, "sites": [["Sb", "4c", 0.1176, 0.25, 0.1238], ["S", "4c", 0.346, 0.25, 0.4548], ["I", "4c", 0.0088, 0.25, 0.6731]], "relaxed_in": "r²SCAN+rVV10", "starting_structure": "a measured one from the Crystallography Open Database"}, "notes_on_the_results": {"notes": ["Band gap in LAK, by VASP, on the structure that r²SCAN+rVV10 gave: 2.07 eV, indirect, from a point near k = (0, 0.21, 0) to a point near k = (0.33, 0, 0.44). The least direct gap is 2.18 eV, at a point near k = (0.31, 0.01, 0.43). Here k is in the reciprocal axes of the conventional cell.", "Band gap in r²SCAN+rVV10 itself, by our DFT code in the ground state: 1.88 eV, indirect, from a point near k = (0, 0.2, 0) to a point near k = (0.33, 0, 0.44)."]}, "run_times": {"this_calculation": ["VASP, LAK ground state and band-edge search (12 atoms, 36 k-points): 8.4 min on 16 vCPUs (AMD EPYC)."]}}